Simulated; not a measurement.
{"formula": "CsCu3TiSe4", "space_group": "P2_1/m", "property": "orbital make-up of the electronic states", "method": {"name": "r²SCAN+rVV10, with Löwdin's projections of the states", "program": "our DFT code", "known_error": "In our tests on 61 crystals, our DFT code and VASP agreed within 0.05 eV on a centre and 1 point on a share nine times in ten, but another choice of orbitals often changes a share by 10 to 60% of itself, and typically moves a centre by 0.1 eV, or by 0.3 for an early metal's d and 0.7 for a metal's p."}, "notes": ["Our DFT code projects the states on free atoms' orbitals, made orthogonal by Löwdin's method, and our own script averages over energy, so counts and shares are approximate.", "A shell's centre is the mean energy of the middle 80% of its filled states, over all its element's atoms, and its marks are the means around their 10% and 90% points. Its count includes its share of the bonds, so a formally empty shell has one too.", "Energies are from the valence-band top, and states are counted down to −12 eV, or −17 for Cs 5p, Ti 3d and Se 4p. A shell may have gaps between its marks, so its centre is a mean and needn't be a level. Weight in a distant band can pull a mark far out, and the centre too.", "The shares of the highest filled and the lowest empty state are means over any states that are degenerate with them. Those within 0.3 eV can differ, since a flatter band nearby can outweigh that state.", "The rest of the states lies in shells that aren't named, such as most elements' outer s, or in no orbital, as between the atoms. Most metals' empty p shells aren't projected on, so their neighbours' counts and shares take in part of that weight.", "The empty d shell of Cs isn't projected on, so the other atoms' shares take in part of that weight.", "These states are calculated without spin–orbit coupling, which would split Cs 5p and Se 4p.", "The remaining notes are on the crystal's structure and ground state.", "r²SCAN+rVV10 puts Cu's and Ag's filled d levels too high, so such a compound's gap is typically 0.6 to 1.1 eV too narrow, and can close."], "caution": "The crystal's structure or ground state is in some doubt; see the notes after the results.", "structure": {"cell": {"a": 5.773, "b": 7.68, "c": 10.146, "beta": 106.28}, "sites": [["Cs", "2e", 0.1988, 0.25, 0.3806], ["Cu", "2e", 0.6529, 0.25, 0.8032], ["Cu", "4f", 0.2814, 0.5103, 0.0026], ["Ti", "2e", 0.1467, 0.25, 0.7933], ["Se", "2e", 0.026, 0.25, 0.0067], ["Se", "2e", 0.8036, 0.25, 0.6042], ["Se", "4f", 0.3866, 0.5063, 0.7865]], "relaxed_in": "r²SCAN+rVV10", "starting_structure": "a calculated one from the Materials Project"}, "values": {"filled_shells": {"Cs 5p": {"electrons_per_atom": 6.0, "centre_eV": -8.53, "lower_mark_eV": -8.6, "upper_mark_eV": -8.3}, "Cu 3d": {"electrons_per_atom": 9.7, "centre_eV": -2.31, "lower_mark_eV": -3.9, "upper_mark_eV": -1.1}, "Ti 3d": {"electrons_per_atom": 2.8, "centre_eV": -2.47, "lower_mark_eV": -6.6, "upper_mark_eV": -0.9}, "Se 4p": {"electrons_per_atom": 4.8, "centre_eV": -3.24, "lower_mark_eV": -5.3, "upper_mark_eV": -0.9}}, "shares_within_0.3_eV_of_the_valence_band_top_percent": {"Se 4p": 47, "Cu 3d": 46, "Ti 3d": 3, "the rest": 3}, "shares_within_0.3_eV_of_the_conduction_band_bottom_percent": {"Ti 3d": 65, "Se 4p": 17, "Cu 3d": 5, "the rest": 13}, "shares_of_the_highest_filled_state_percent": {"Se 4p": 52, "Cu 3d": 45, "Ti 3d": 1, "the rest": 2}, "shares_of_the_lowest_empty_state_percent": {"Ti 3d": 48, "Se 4p": 19, "Cu 3d": 5, "the rest": 28}}, "ground_state": {"method": "r²SCAN+rVV10", "program": "our DFT code", "energy_above_hull_meV_per_atom": 0, "magnetic_order": "none"}, "notes_on_the_results": {"notes": ["The highest energy at which Cs 5p holds most of the states is −8.41 eV, and the next band begins 2.15 eV above that.", "The remaining notes are on the crystal's structure and ground state.", "Learned potentials relaxed some other structures of this formula and put them higher, and DFT didn't calculate them, so one may still be lower."]}, "run_times": {"this_property": ["Our DFT code, r²SCAN+rVV10 single point with density of states (18 atoms, 60 k-points, 480-point k-mesh for the density of states): 72 s on 16 vCPUs (AMD EPYC)."]}}